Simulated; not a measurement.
{"material": "amorphous SiO₂/largely crystalline HfO₂ with an oxide layer of 75% La and 25% Al", "family": "dipole layers between amorphous silica and largely crystalline hafnia", "design": {"dopant": "La", "codopant": "Al", "share": 25}, "added_cations_1e14_per_cm2": {"Al": 1.81, "La": 5.44}, "method": "Learned potentials made this structure. NEP89 quenched the two films, and PET-MAD relaxed them, and then, with every mass set to 25 u, melted the middle of the stack at 5000 K, held it at 3200 K for 4.5 ps, cooled it to 1400 K in 9 ps and then to 100 K, and relaxed it. r²SCAN at 500 eV (PAW, Γ point, dipole correction) then relaxed it for up to 12 steps, towards 0.12 eV/Å. Atoms tagged 0 stayed where the potentials put them, and those tagged 2 moved as one body. The undoped stacks' and crystalline oxides' values were calculated beforehand in the DFT code, with the same PAW files. A threshold shift is the vacuum step of a blank, which is the same stack with a layer of HfO₂, less this stack's.", "check_against_measurements": "This method missed its check: for six elements, differences between mean shifts were 0.32 V off, where 0.25 was allowed and predicting no change gives 0.44. That supports a large change's direction, and not its size. The other quantities are unchecked. Measured with Al alone, in other stacks: +40 mV for each 10¹⁴/cm² (Suarez-Segovia et al., IEEE Electron Device Letters), and +0.12 V for 0.56 nm of its oxide (Zheng et al., IEEE Transactions on Electron Devices, 2022).", "limits": "There is no silicon channel, gate metal or fixed charge, and the layer was put at the interface by hand. The potentials have no explicit long-range electrostatics. PET-MAD's energies favour large dipoles more than r²SCAN's do, so it probably exaggerates differences between layers. The slab's free faces can set its gap. The melt's height is fixed by an assumed volume for each oxide, which the added thickness mostly repeats.", "note": "This is one small glass. Its step scatters from glass to glass by 0.6 to 1.2 V, depending on the layer, so only the mean of many is a prediction. A state's shares are as the DFT code divides it among the atoms, and another division would give other shares.", "zero_of_the_shifts": "The blank only adds HfO₂ to HfO₂, which should shift nothing, yet its vacuum step lies 0.26 ± 0.05 V from that of the stack with no layer, for an unknown cause. So the zero of these shifts is unsure by about that much, and those from the blank were mostly more negative than the measured ones.", "threshold_shift_of_all_cells_V": {"mean": -0.486, "standard_error": 0.073, "cells": 128, "mean_from_the_stack_with_no_layer": -0.221}, "r2SCAN": {"vacuum_step_hafnia_less_silica_eV": -1.293, "slab_gap_eV": 4.002, "highest_filled_state_shares": {"O": 0.93, "Si": 0.0, "Hf": 0.03, "La": 0.03, "Al": 0.01}, "lowest_empty_state_shares": {"O": 0.39, "Si": 0.0, "Hf": 0.61, "La": 0.0, "Al": 0.0}, "threshold_shift_V": -0.613, "largest_force_left_eV_per_angstrom": 0.113, "dopants": {"Al": {"effective_coordination_number": 4.27, "oxygen_bond_angstrom": 1.793, "share_of_its_oxygens_on_Si": 0.25, "share_of_its_oxygens_on_Hf": 0.75}, "La": {"effective_coordination_number": 4.66, "oxygen_bond_angstrom": 2.395, "share_of_its_oxygens_on_Si": 0.26, "share_of_its_oxygens_on_Hf": 0.65}}, "Si_O_Si_bridges": 45, "oxygens_on_one_Si": 6, "O_O_bonds": 0}, "structure_from_the_learned_potentials": {"cell_angstrom": [10.5, 10.5, 29.0], "elements": "O O O O O Si O Si O O O O Si O Si O Si O Si O O O O Si O Si Si Si O Si O O O Si O Si Si O Si Si O O Si O O Si O Si O O O O O O O Si Si O O O O Si O O O O O O Si O O Si O Hf O O O O Hf Hf O O Hf O O Hf O O Hf O Hf O O O O O Hf O Hf O O O O O O O Hf O O O Hf Hf Hf O O Hf O Hf Hf O O O Hf Hf Hf O O O O O O Hf Hf Hf O O Hf O O O O O O Hf O O La La O Al O O O O O O O La Al O O La La La", "tags": "00010111010101100110000000010110111000000010110111001100010111111011110112222121121122112121222212112222122121122112121222111122211211121111121211111111111111111111", "positions_angstrom": [[1.98, 3.914, 7.843], [7.871, 2.614, 7.961], [5.545, 5.747, 6.465], [5.106, 8.173, 10.411], [4.013, 0.08, 5.885], [1.239, 1.363, 11.961], [3.719, 5.152, 10.39], [0.676, 4.383, 11.679], [9.98, 6.447, 5.084], [6.752, 1.23, 11.538], [4.756, 4.007, 8.233], [8.24, 6.735, 13.737], [0.583, 4.335, 8.573], [8.402, 9.942, 12.128], [3.862, 8.624, 11.415], [0.914, 9.46, 8.823], [7.845, 2.907, 6.346], [10.082, 5.197, 12.583], [2.086, 10.448, 9.433], [8.814, 4.104, 5.825], [8.344, 1.584, 5.511], [6.611, 7.559, 8.142], [1.002, 4.284, 5.43], [5.262, 9.753, 6.501], [1.362, 9.98, 6.309], [8.335, 0.04, 6.033], [10.143, 5.045, 5.924], [9.806, 9.38, 12.784], [5.351, 8.254, 5.878], [7.465, 4.755, 10.941], [0.362, 0.04, 12.442], [2.798, 0.661, 8.137], [2.054, 4.863, 12.372], [9.152, 6.534, 12.452], [5.451, 2.218, 13.509], [9.176, 7.733, 5.722], [5.084, 4.227, 6.663], [10.095, 8.07, 7.019], [2.203, 3.553, 6.255], [0.196, 9.522, 7.374], [6.27, 3.27, 6.095], [4.989, 9.603, 8.088], [5.916, 2.538, 12.014], [9.394, 0.018, 7.288], [8.824, 1.086, 9.993], [4.896, 4.244, 9.795], [2.123, 1.965, 5.95], [3.398, 5.649, 11.897], [2.484, 1.474, 12.936], [6.272, 5.076, 9.934], [6.756, 10.362, 6.372], [8.835, 9.25, 5.104], [3.021, 7.247, 11.803], [7.273, 8.178, 18.05], [10.26, 2.956, 8.746], [2.582, 0.539, 6.538], [6.294, 7.138, 6.595], [2.988, 9.54, 10.4], [7.734, 7.048, 5.914], [4.41, 5.486, 13.118], [8.458, 3.674, 10.311], [7.758, 0.187, 10.821], [6.861, 3.915, 12.232], [0.413, 2.8, 11.938], [1.528, 1.131, 10.375], [10.331, 5.324, 7.526], [4.973, 2.903, 10.731], [0.716, 4.87, 10.11], [8.828, 2.521, 9.251], [7.097, 9.658, 9.777], [3.7, 4.014, 5.847], [5.933, 8.716, 9.122], [0.286, 0.026, 18.077], [1.823, 7.496, 22.389], [5.321, 0.813, 23.916], [0.073, 1.126, 22.09], [5.32, 3.62, 23.854], [2.0, 5.0, 19.457], [8.824, 2.246, 22.384], [5.365, 1.735, 17.82], [2.049, 1.132, 16.476], [1.821, 0.813, 23.912], [3.631, 3.806, 19.853], [5.752, 0.416, 16.282], [5.324, 8.873, 23.863], [5.324, 7.497, 22.393], [9.599, 9.214, 14.415], [8.95, 10.293, 19.966], [3.574, 10.161, 23.488], [7.24, 5.297, 18.093], [0.074, 10.163, 23.486], [7.254, 2.582, 18.224], [3.572, 1.127, 22.096], [8.823, 6.06, 23.914], [5.318, 6.059, 23.916], [7.077, 8.905, 21.911], [2.089, 1.186, 18.534], [0.072, 6.379, 22.094], [0.477, 10.482, 15.969], [5.343, 8.176, 20.141], [1.821, 6.059, 23.91], [3.572, 6.38, 22.094], [1.819, 3.62, 23.849], [7.072, 6.381, 22.101], [7.092, 8.845, 15.43], [3.566, 3.649, 21.899], [0.07, 4.909, 23.479], [1.952, 9.354, 15.138], [0.072, 8.9, 21.908], [8.79, 7.749, 20.191], [0.02, 3.884, 19.701], [3.569, 4.91, 23.48], [5.321, 2.245, 22.387], [8.868, 2.508, 20.254], [8.544, 0.211, 16.75], [7.074, 10.163, 23.492], [5.367, 2.516, 20.185], [1.821, 2.245, 22.38], [8.812, 1.24, 18.559], [1.826, 8.871, 23.858], [8.821, 3.621, 23.853], [0.068, 3.651, 21.896], [1.603, 6.516, 18.136], [7.219, 9.105, 19.868], [0.153, 9.128, 19.778], [10.059, 7.879, 12.187], [7.071, 3.654, 21.901], [7.073, 1.13, 22.103], [8.824, 8.872, 23.866], [1.771, 7.726, 20.256], [3.509, 2.683, 18.235], [7.071, 4.91, 23.485], [7.071, 3.967, 19.712], [3.438, 8.984, 19.753], [0.073, 7.835, 18.227], [8.827, 0.814, 23.914], [8.828, 6.522, 18.335], [1.748, 2.504, 20.198], [8.846, 5.038, 20.0], [6.745, 0.116, 18.627], [10.398, 5.195, 18.04], [3.581, 8.903, 21.906], [3.874, 0.139, 18.61], [8.824, 7.499, 22.394], [8.143, 3.379, 15.185], [3.276, 7.746, 18.151], [7.849, 1.179, 14.708], [5.981, 4.491, 14.781], [8.166, 6.168, 11.216], [6.994, 9.724, 16.933], [1.868, 6.03, 16.259], [4.871, 6.374, 15.718], [4.165, 9.283, 12.849], [10.171, 1.567, 15.089], [5.293, 3.062, 16.349], [5.184, 5.039, 19.646], [10.329, 2.616, 18.08], [5.374, 6.627, 17.867], [8.434, 7.824, 15.096], [1.827, 10.256, 20.039], [8.937, 6.697, 16.323], [10.13, 3.882, 15.944], [3.711, 0.523, 14.524], [3.067, 7.19, 14.682]]}, "structure_after_r2SCAN": {"cell_angstrom": [10.5, 10.5, 29.0], "elements": "O O O O O Si O Si O O O O Si O Si O Si O Si O O O O Si O Si Si Si O Si O O O Si O Si Si O Si Si O O Si O O Si O Si O O O O O O O Si Si O O O O Si O O O O O O Si O O Si O Hf O O O O Hf Hf O O Hf O O Hf O O Hf O Hf O O O O O Hf O Hf O O O O O O O Hf O O O Hf Hf Hf O O Hf O Hf Hf O O O Hf Hf Hf O O O O O O Hf Hf Hf O O Hf O O O O O O Hf O O La La O Al O O O O O O O La Al O O La La La", "tags": "00010111010101100110000000010110111000000010110111001100010111111011110112222121121122112121222212112222122121122112121222111122211211121111121211111111111111111111", "positions_angstrom": [[1.98, 3.914, 7.843], [7.871, 2.614, 7.961], [5.545, 5.747, 6.465], [5.078, 8.221, 10.396], [4.013, 0.08, 5.885], [1.168, 1.514, 11.859], [3.592, 5.424, 10.172], [0.663, 4.524, 11.629], [9.98, 6.447, 5.084], [6.535, 1.369, 11.186], [4.756, 4.007, 8.233], [8.184, 6.925, 13.572], [0.583, 4.335, 8.573], [8.254, 10.185, 12.128], [3.847, 8.739, 11.368], [0.914, 9.46, 8.823], [7.845, 2.907, 6.346], [10.128, 5.443, 12.527], [2.038, 10.515, 9.421], [8.814, 4.104, 5.825], [8.344, 1.584, 5.511], [6.611, 7.559, 8.142], [1.002, 4.284, 5.43], [5.262, 9.753, 6.501], [1.362, 9.98, 6.309], [8.335, 0.04, 6.033], [10.143, 5.045, 5.924], [9.693, 9.584, 12.663], [5.351, 8.254, 5.878], [7.425, 4.862, 10.823], [0.283, 0.198, 12.315], [2.798, 0.661, 8.137], [2.079, 4.953, 12.28], [9.114, 6.722, 12.297], [5.453, 2.32, 13.36], [9.176, 7.733, 5.722], [5.084, 4.227, 6.663], [10.095, 8.07, 7.019], [2.203, 3.553, 6.255], [0.196, 9.522, 7.374], [6.27, 3.27, 6.095], [4.989, 9.603, 8.088], [5.818, 2.662, 11.856], [9.394, 0.018, 7.288], [8.804, 1.159, 10.0], [4.781, 4.431, 9.751], [2.123, 1.965, 5.95], [3.337, 5.829, 11.727], [2.452, 1.641, 12.768], [6.18, 5.221, 9.902], [6.756, 10.362, 6.372], [8.835, 9.25, 5.104], [2.892, 7.415, 11.719], [7.491, 8.593, 17.812], [10.26, 2.956, 8.746], [2.582, 0.539, 6.538], [6.294, 7.138, 6.595], [3.0, 9.708, 10.406], [7.734, 7.048, 5.914], [4.483, 5.692, 12.811], [8.434, 3.81, 10.188], [7.653, 0.296, 10.737], [6.856, 3.971, 12.095], [0.337, 2.957, 11.857], [1.435, 1.238, 10.275], [10.331, 5.324, 7.526], [4.734, 3.156, 10.763], [0.69, 4.972, 10.061], [8.82, 2.575, 9.242], [7.115, 9.662, 9.736], [3.7, 4.014, 5.847], [5.935, 8.725, 9.109], [0.309, 0.463, 17.763], [1.917, 7.998, 22.044], [5.414, 1.315, 23.572], [0.166, 1.628, 21.745], [5.413, 4.122, 23.51], [2.14, 5.48, 19.109], [8.917, 2.748, 22.039], [5.442, 2.089, 17.526], [2.073, 1.472, 16.14], [1.914, 1.315, 23.567], [3.727, 4.26, 19.49], [5.812, 0.699, 15.995], [5.418, 9.375, 23.518], [5.418, 7.999, 22.048], [9.571, 9.361, 14.28], [9.033, 10.774, 19.648], [3.667, 10.663, 23.143], [7.339, 5.738, 17.762], [0.168, 10.665, 23.141], [7.354, 2.988, 17.874], [3.666, 1.629, 21.752], [8.917, 6.562, 23.569], [5.412, 6.561, 23.571], [7.17, 9.407, 21.566], [2.115, 1.669, 18.166], [0.166, 6.881, 21.749], [0.448, 10.822, 15.658], [5.426, 8.665, 19.781], [1.915, 6.561, 23.565], [3.666, 6.882, 21.749], [1.913, 4.122, 23.504], [7.166, 6.883, 21.756], [7.002, 8.886, 15.359], [3.66, 4.151, 21.554], [0.164, 5.411, 23.134], [1.936, 9.636, 14.908], [0.166, 9.402, 21.563], [8.924, 8.225, 19.909], [0.134, 4.315, 19.393], [3.662, 5.412, 23.135], [5.415, 2.747, 22.042], [8.964, 2.976, 19.903], [8.599, 0.556, 16.439], [7.168, 10.665, 23.147], [5.461, 2.969, 19.835], [1.915, 2.747, 22.036], [8.945, 1.693, 18.22], [1.92, 9.373, 23.513], [8.915, 4.123, 23.508], [0.161, 4.153, 21.551], [1.689, 6.979, 17.804], [7.326, 9.584, 19.554], [0.231, 9.594, 19.434], [9.924, 8.109, 11.982], [7.164, 4.156, 21.556], [7.166, 1.632, 21.758], [8.918, 9.374, 23.521], [1.86, 8.209, 19.902], [3.588, 3.118, 17.879], [7.164, 5.412, 23.14], [7.151, 4.402, 19.342], [3.518, 9.457, 19.388], [0.143, 8.276, 17.894], [8.921, 1.316, 23.569], [8.924, 6.945, 18.135], [1.852, 2.99, 19.873], [8.914, 5.496, 19.699], [6.796, 0.528, 18.311], [10.505, 5.646, 17.815], [3.675, 9.405, 21.562], [3.938, 0.592, 18.247], [8.918, 8.001, 22.049], [8.222, 3.971, 14.888], [3.348, 8.212, 17.768], [7.871, 1.809, 14.522], [5.977, 4.882, 14.516], [8.165, 6.257, 11.079], [7.078, 10.08, 16.628], [1.732, 6.406, 15.915], [4.802, 6.624, 15.509], [4.182, 9.343, 12.815], [10.169, 1.83, 14.702], [5.422, 3.285, 15.97], [5.275, 5.488, 19.257], [10.521, 3.025, 17.804], [5.514, 7.157, 17.534], [8.418, 8.043, 14.911], [1.904, 10.736, 19.668], [9.106, 6.919, 16.049], [10.188, 4.745, 15.592], [3.738, 0.82, 14.407], [3.067, 7.604, 14.416]]}, "run_times": ["melt and quench of 2 cells with the learned potential PET-MAD, 64 runs (164 atoms): 2,437 to 4,564 s each on 4 vCPUs (AMD EPYC, Intel Xeon).", "r²SCAN relaxation, 128 runs (164 atoms): 139 to 1,220 s each on 16 vCPUs (AMD EPYC, Intel Xeon).", "HSE06 single point, 4 runs (164 atoms): 522 to 1,167 s each on 16 vCPUs (AMD EPYC, Intel Xeon)."]}